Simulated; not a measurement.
{"formula": "Y4Pd3Pt", "space_group": "Pmm2", "property": "Bader charges", "method": {"name": "r²SCAN, with Bader's analysis of the density", "program": "our DFT code", "known_error": "In our tests on over 100 crystals, our DFT code's and VASP's mean charges of an element differed by 0.01 e in the median, and by about 0.3 e at most, in perchlorates, where our DFT code's match a calculation with all the electrons."}, "notes": ["Sites are numbered by element in the order of the structure's list, and are given only where an element's atoms differ by 0.05 e or more.", "A Bader charge is not an oxidation state: in a salt it's usually smaller, and in an alloy it also counts how the atoms share the space.", "Our own script averages the atoms' charges, and gives any maximum of the density on a bond between two like atoms of a non-metal or metalloid to those atoms.", "Electrons between the atoms, as in an electride, count as an atom's unless the density has a maximum there.", "The values leave out spin–orbit coupling."], "structure": {"cell": {"a": 3.757, "b": 4.53, "c": 10.465}, "sites": [["Y", "1a", 0, 0, 0], ["Y", "1b", 0, 0.5, 0.2718], ["Y", "1c", 0.5, 0, 0.5001], ["Y", "1d", 0.5, 0.5, 0.7774], ["Pd", "1a", 0, 0, 0.7209], ["Pd", "1b", 0, 0.5, 0.5522], ["Pd", "1c", 0.5, 0, 0.225], ["Pt", "1d", 0.5, 0.5, 0.0516]], "relaxed_in": "r²SCAN", "starting_structure": "a calculated one from the Alexandria database"}, "values": {"mean_charges_e": {"Y": 1.68, "Pd": -1.59, "Pt": -1.93}, "charges_of_unlike_sites_e": {"Y1": 1.71, "Y2": 1.67, "Y3": 1.65, "Y4": 1.67, "Pd1": -1.62, "Pd2": -1.62, "Pd3": -1.54}, "mean_basin_volumes_Å3": {"Y": 15.9, "Pd": 28.0, "Pt": 30.3}}, "ground_state": {"method": "r²SCAN", "program": "our DFT code", "energy_above_hull_meV_per_atom": 2, "magnetic_order": "none"}, "run_times": {"this_property": ["Our DFT code, r²SCAN single point with Bader charges (8 atoms, 480 k-points): 37 s on 4 vCPUs (AMD EPYC)."]}}